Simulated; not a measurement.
{"formula": "SrAl2O4", "space_group": "P6_122", "property": "orbital make-up of the electronic states", "method": {"name": "r²SCAN, with Löwdin's projections of the states", "program": "our DFT code", "known_error": "In our tests on 61 crystals, our DFT code and VASP agreed within 0.05 eV on a centre and 1 point on a share nine times in ten, but another choice of orbitals often changes a share by 10 to 60% of itself, and typically moves a centre by 0.1 eV, or by 0.3 for an early metal's d and 0.7 for a metal's p."}, "notes": ["Our DFT code projects the states on free atoms' orbitals, made orthogonal by Löwdin's method, and our own script averages over energy, so counts and shares are approximate.", "A shell's centre is the mean energy of the middle 80% of its filled states, over all its element's atoms, and its marks are the means around their 10% and 90% points. Its count includes its share of the bonds, so a formally empty shell has one too.", "What a shell has below the lowest energy that is counted, as in the 2s bands of N, O and F, is left out, so its count can be short.", "Energies are from the valence-band top, and states are counted down to −12 eV. A shell may have gaps between its marks, so its centre is a mean and needn't be a level. Weight in a distant band can pull a mark far out, and the centre too.", "The shares of the highest filled and the lowest empty state are means over any states that are degenerate with them. Those within 0.3 eV can differ, since a flatter band nearby can outweigh that state.", "The empty d shell of Sr is projected on for the shares, and not for the counts.", "The d shell of Sr is wide enough to take in part of the neighbours' states, so its weight in the filled states can be too high.", "The remaining notes are on the crystal's structure and ground state.", "The gap in r²SCAN is typically 20 to 30% too narrow, by our tests."], "caution": "Some of these results are doubtful; see the notes after them.", "values": {"filled_shells": {"Al 3p": {"electrons_per_atom": 0.7, "centre_eV": -2.9, "lower_mark_eV": -4.2, "upper_mark_eV": -1.4}, "O 2p": {"electrons_per_atom": 5.3, "centre_eV": -1.89, "lower_mark_eV": -4.1, "upper_mark_eV": -0.4}}, "shares_within_0.3_eV_of_the_valence_band_top_percent": {"O 2p": 96, "Sr 4d": 2, "Al 3p": 1, "the rest": 2}, "shares_within_0.3_eV_of_the_conduction_band_bottom_percent": {"Sr 4d": 8, "O 2p": 4, "Al 3p": 3, "the rest": 86}, "shares_of_the_highest_filled_state_percent": {"O 2p": 98, "the rest": 1}, "shares_of_the_lowest_empty_state_percent": {"Sr 4d": 7, "Al 3p": 2, "O 2p": 1, "the rest": 90}}, "structure": {"cell": {"a": 5.131, "c": 25.206}, "sites": [["Sr", "6b", -0.0018, -0.0036, 0.25], ["Al", "12c", 0.2931, 0.6427, 0.6487], ["O", "6a", 0.6616, 0, 0], ["O", "6b", 0.4201, 0.8402, 0.25], ["O", "12c", 0.0096, 0.3692, 0.1837]], "relaxed_in": "r²SCAN", "starting_structure": "a calculated one from the Alexandria database"}, "ground_state": {"method": "r²SCAN", "program": "our DFT code", "energy_above_hull_meV_per_atom": 11, "magnetic_order": "none"}, "notes_on_the_results": {"notes": ["The rest of the states lies in shells that aren't named, such as most elements' outer s, or in no orbital, as between the atoms. At the conduction-band bottom it is so large that the named shells are a poor description. Most metals' empty p shells aren't projected on, so their neighbours' counts and shares take in part of that weight.", "The remaining notes are on the crystal's structure and ground state.", "The crystal lies 11 meV per atom above another structure of this formula, a measured one (COD 2002284) in space group P2_1."]}, "run_times": {"this_property": ["Our DFT code, r²SCAN single point with density of states, 2 runs (42 atoms, 108 k-points, 507-point k-mesh for the density of states): 95 s to 1.8 min each on 16 vCPUs (AMD EPYC).", "Of these, the runs added for the analysis of the shells (methods run: r²SCAN) used 25 vCPU-minutes.", "Of these, the runs added for the analysis of the band edges (methods run: r²SCAN) used 28 vCPU-minutes.", "A calculation may also rest on runs that weren't added for it."]}}